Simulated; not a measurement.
{"formula": "Cu2SbTe", "space_group": "P-6m2", "property": "optical response and colour of a metal", "method": {"name": "r²SCAN", "program": "dft", "known_error": "In our tests on 21 metals, its reflectance near 633 nm missed the measured one by 4 percentage points in the median, but by 19 to 28 in copper, TiN and AuAl₂, and in an earlier test by 38 in VN."}, "notes": ["The spectrum is that of independent particles, without local fields or spin–orbit coupling. The free electrons' damping isn't calculated, but taken as 0.1 eV. The transitions between bands are smeared by 0.1 eV, and their lifetimes, which would smooth peaks and dips, are left out.", "A reflectance is a flat surface's at normal incidence, and the colour is that of its mirror reflection in daylight. They and ε are means over polarisations. The film is free-standing and has that mean ε, and the sunlight is AM1.5G. The sphere is far smaller than the wavelength, and a value for a range is a mean over photon energy.", "r²SCAN puts the filled d bands of Cu too high, so any transitions from them begin too low, in a true metal by some tenths of an eV.", "The lowest plasmon is taken as the first energy at which ε₁ rises through zero with an ε₂ under 2, or under 5 if that zero is sharp. The strongest peak of energy loss can lie far higher. Over 8 eV ε₁ often grazes zero, so the plasmon can be many eV wide, and another zero could have counted. Its energy hasn't been tested against measurement."], "values": {"unscreened_plasma_energy_of_free_electrons_eV": 7.28, "least_unscreened_plasma_energy_over_polarisations_eV": 6.91, "polarisation_of_plasmon_and_onset": "along c", "lowest_plasmon_eV": 16.63, "interband_onset_eV": null, "reflectance_percent": {"450 nm": 57, "550 nm": 72, "633 nm": 76, "650 nm": 76}, "permittivity_at_633_nm": {"ε1": -17, "ε2": 14}, "interband_ε2": {"0.5 eV": 60, "0.75 eV": 49, "1 eV": 47, "1.25 eV": 22, "1.5 eV": 17, "2 eV": 13, "3 eV": 6.7, "5 eV": 7.0}, "plasmonic_quality_−ε1/ε2_at_633_nm": 1.2, "colour_CIELAB": {"L*": 88, "a*": -4, "b*": 13, "C*": 13}, "sunlight_absorbed_by_an_opaque_piece_percent": 25, "daylight_through_a_10_nm_film_percent": 31, "width_of_hyperbolic_range_eV": 0.0, "absorption_of_a_small_sphere_in_water_um2_per_um3": {"400 to 700 nm": 24, "700 to 1350 nm": 2.8}, "mean_interband_ε2_from_800_to_2500_nm": 38}, "structure": {"cell": {"a": 4.185, "c": 5.26}, "sites": [["Cu", "2g", 0, 0, 0.2422], ["Sb", "1c", "1/3", "2/3", 0], ["Te", "1f", "2/3", "1/3", 0.5]], "relaxed_in": "r²SCAN", "starting_structure": "a calculated one from the Alexandria database"}, "ground_state": {"method": "r²SCAN", "program": "dft", "energy_above_hull_meV_per_atom": 103, "magnetic_order": "none"}, "notes_on_the_results": {"notes": ["The free electrons' plasma energy is 7.28 eV (6.9 across c and 8.0 along c). The plasmon is given for light polarised along c, where the crystal conducts best. With the transitions between bands, the lowest plasmon lies at 16.63 eV, where that polarisation's ε₁ rises through zero and ε₂, with the free electrons' part, is 0.60.", "Up to 8 eV, the mean ε₂ of the transitions between bands has a local peak of 12 at 3.9 eV. For light polarised along c, the ε₂ of the transitions between bands is already over 1 at 0.3 eV, the lowest energy that is looked at, so no onset is given. A clear window, in which it stays under 1 just above the plasmon, is looked for only where the plasmon lies under 5 eV.", "At 633 nm, depending on the polarisation, it reflects 74% across c and 79% along c, a contrast of 4 points by the unrounded values.", "Between 0.5 and 5 eV, a small sphere of it in water absorbs with its most prominent peak at 2.92 eV, where its cross-section for each volume is 46 μm² per μm³ and ε is −4.7 + 5.5i for the polarisation that absorbs most. By 5 eV that cross-section has risen further, to 76. The sphere's plasmon needs ε₁ near −3.5 and a small ε₂.", "From 3.62 eV to 3.89 eV, ε₁ is negative for one polarisation and positive for another, and that is the widest of several such stretches. But to count as hyperbolic it has to be larger in size than ε₂ in both, and no such range is 0.05 eV wide. Within that stretch it comes nearest at 3.82 eV, where ε is 2.2 + 12i across c and −1.4 + 8.7i along c."]}, "run_times": {"this_property": ["r²SCAN single point with independent-particle optics (4 atoms, 968 k-points, 60 bands, k·p interpolation between the k-points): 71 s on 4 vCPUs (Intel Xeon)."]}}